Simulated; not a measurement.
{"material": "amorphous SiO₂/largely crystalline HfO₂ with an oxide layer of 75% Al and 25% La", "family": "dipole layers between amorphous silica and largely crystalline hafnia", "design": {"dopant": "Al", "codopant": "La", "share": 25}, "added_cations_1e14_per_cm2": {"Al": 5.44, "La": 1.81}, "method": "Learned potentials made this structure. NEP89 quenched the two films, and PET-MAD relaxed them, and then, with every mass set to 25 u, melted the middle of the stack at 5000 K, held it at 3200 K for 4.5 ps, cooled it to 1400 K in 9 ps and then to 100 K, and relaxed it. r²SCAN at 500 eV (PAW, Γ point, dipole correction) then relaxed it for up to 12 steps, towards 0.12 eV/Å. Atoms tagged 0 stayed where the potentials put them, and those tagged 2 moved as one body. The undoped stacks' and crystalline oxides' values were calculated beforehand in the DFT code, with the same PAW files. A threshold shift is the vacuum step of a blank, which is the same stack with a layer of HfO₂, less this stack's.", "check_against_measurements": "This method missed its check: for six elements, differences between mean shifts were 0.32 V off, where 0.25 was allowed and predicting no change gives 0.44. That supports a large change's direction, and not its size. The other quantities are unchecked. Measured with Al alone, in other stacks: +40 mV for each 10¹⁴/cm² (Suarez-Segovia et al., IEEE Electron Device Letters), and +0.12 V for 0.56 nm of its oxide (Zheng et al., IEEE Transactions on Electron Devices, 2022).", "limits": "There is no silicon channel, gate metal or fixed charge, and the layer was put at the interface by hand. The potentials have no explicit long-range electrostatics. PET-MAD's energies favour large dipoles more than r²SCAN's do, so it probably exaggerates differences between layers. The slab's free faces can set its gap. The melt's height is fixed by an assumed volume for each oxide, which the added thickness mostly repeats.", "note": "This is one small glass. Its step scatters from glass to glass by 0.6 to 1.2 V, depending on the layer, so only the mean of many is a prediction. A state's shares are as the DFT code divides it among the atoms, and another division would give other shares.", "zero_of_the_shifts": "The blank only adds HfO₂ to HfO₂, which should shift nothing, yet its vacuum step lies 0.26 ± 0.05 V from that of the stack with no layer, for an unknown cause. So the zero of these shifts is unsure by about that much, and those from the blank were mostly more negative than the measured ones. This layer's mean shift is negative from the blank and positive from the stack with no layer, so the calculation doesn't show which way it moves a threshold.", "threshold_shift_of_all_cells_V": {"mean": -0.22, "standard_error": 0.081, "cells": 126, "mean_from_the_stack_with_no_layer": 0.052}, "r2SCAN": {"vacuum_step_hafnia_less_silica_eV": -1.77, "slab_gap_eV": 3.782, "highest_filled_state_shares": {"O": 0.93, "Si": 0.07, "Hf": 0.0, "Al": 0.0, "La": 0.0}, "lowest_empty_state_shares": {"O": 0.41, "Si": 0.0, "Hf": 0.59, "Al": 0.0, "La": 0.0}, "threshold_shift_V": 0.143, "largest_force_left_eV_per_angstrom": 0.106, "dopants": {"Al": {"effective_coordination_number": 4.06, "oxygen_bond_angstrom": 1.773, "share_of_its_oxygens_on_Si": 0.18, "share_of_its_oxygens_on_Hf": 0.77}, "La": {"effective_coordination_number": 3.88, "oxygen_bond_angstrom": 2.308, "share_of_its_oxygens_on_Si": 0.44, "share_of_its_oxygens_on_Hf": 0.56}}, "Si_O_Si_bridges": 42, "oxygens_on_one_Si": 11, "O_O_bonds": 0}, "structure_from_the_learned_potentials": {"cell_angstrom": [10.5, 10.5, 29.0], "elements": "O O O Si O Si Si Si O O O O O O Si O Si Si O O O O O O Si O Si O O Si Si Si O Si O O O Si Si O O O O O O O O Si O O O Si O Si O O O O O O Si O Si O Si O Si O Si O Si O O O O O O O Hf O O O O O O Hf Hf Hf O Hf O Hf O O Hf O O O O O O O O O O Hf O O Hf O O O O Hf O Hf Hf O O O O Hf O Hf O O Hf O O O Hf Hf O O Hf Hf Hf Hf O Hf Hf O O Hf O Al O Al La Al La O O Al Al Al O O O O O O O O", "tags": "10100011111111100111100011000101010111110011101110101110000000100111000011211211212212221111122212121121122211221111222221211221111121222221222111111111111111111111", "positions_angstrom": [[8.675, 5.464, 12.313], [4.009, 0.845, 5.903], [1.38, 2.012, 12.112], [4.506, 9.771, 6.018], [3.148, 3.468, 6.37], [2.521, 4.906, 6.967], [3.135, 4.705, 9.867], [8.928, 3.008, 9.406], [5.074, 8.015, 15.917], [8.718, 8.693, 13.03], [0.458, 4.304, 12.306], [0.106, 10.201, 11.918], [2.903, 5.995, 10.783], [0.604, 6.849, 12.075], [5.216, 9.263, 16.992], [4.399, 2.02, 8.263], [7.486, 9.611, 6.209], [4.642, 2.242, 9.829], [3.983, 2.518, 12.987], [3.602, 1.335, 10.69], [7.913, 0.105, 11.438], [7.993, 0.663, 6.068], [10.472, 0.589, 6.452], [8.596, 8.468, 5.795], [6.351, 0.3, 11.057], [6.503, 4.941, 8.077], [9.773, 7.464, 6.351], [3.448, 8.718, 5.307], [9.188, 4.302, 8.48], [3.873, 1.055, 12.285], [3.411, 1.947, 6.966], [10.245, 5.681, 12.713], [0.634, 7.739, 5.461], [0.842, 3.182, 11.201], [2.069, 1.305, 7.624], [2.689, 0.122, 12.933], [2.871, 8.005, 12.335], [9.128, 9.511, 11.716], [1.985, 7.267, 11.257], [7.868, 3.549, 10.546], [2.666, 6.396, 6.259], [0.243, 10.16, 8.848], [9.311, 8.592, 10.364], [6.112, 1.723, 10.287], [4.462, 3.829, 10.236], [9.349, 5.873, 6.278], [5.875, 9.675, 10.008], [1.114, 0.597, 12.818], [1.385, 7.989, 9.927], [8.902, 1.745, 8.346], [5.15, 0.206, 16.234], [9.834, 4.478, 6.992], [6.579, 5.804, 10.744], [7.408, 4.686, 11.59], [10.133, 2.577, 10.37], [1.863, 9.152, 7.147], [10.144, 7.732, 7.928], [6.03, 9.548, 5.436], [9.42, 3.087, 6.186], [0.948, 4.583, 7.141], [9.185, 1.55, 6.746], [3.348, 5.159, 8.324], [6.262, 5.967, 9.163], [7.209, 9.273, 7.772], [2.166, 7.961, 6.032], [6.677, 4.23, 12.989], [0.02, 8.597, 9.27], [1.859, 3.747, 10.087], [1.078, 0.036, 7.508], [4.611, 9.432, 7.616], [5.838, 8.989, 8.57], [5.655, 7.423, 8.959], [0.662, 4.114, 19.969], [4.352, 5.359, 15.224], [1.771, 4.19, 23.641], [9.049, 9.857, 18.943], [5.922, 7.746, 20.093], [4.21, 0.681, 23.691], [7.118, 1.903, 16.053], [6.645, 3.95, 15.764], [1.806, 2.444, 21.684], [8.907, 2.753, 15.189], [1.77, 0.69, 23.637], [7.022, 7.685, 23.642], [0.155, 0.75, 16.927], [5.647, 4.184, 22.168], [0.399, 4.187, 22.165], [8.316, 5.934, 23.265], [0.973, 3.414, 17.198], [6.913, 2.612, 19.477], [8.689, 2.202, 18.252], [1.902, 5.954, 19.623], [1.781, 5.952, 15.809], [4.212, 4.183, 23.692], [5.647, 0.683, 22.169], [9.46, 0.686, 23.693], [6.41, 0.659, 19.956], [1.808, 9.435, 21.683], [8.304, 7.397, 19.17], [9.463, 4.185, 23.691], [0.579, 7.549, 20.122], [7.146, 6.413, 15.066], [9.779, 2.438, 21.875], [0.435, 6.056, 18.097], [5.915, 5.978, 17.737], [8.314, 9.433, 23.267], [9.784, 9.438, 21.878], [4.53, 2.433, 21.878], [7.127, 9.266, 19.517], [3.215, 7.354, 19.737], [7.057, 5.936, 21.682], [9.782, 5.936, 21.872], [3.22, 0.8, 20.168], [2.66, 4.35, 16.667], [1.347, 9.384, 18.41], [8.194, 4.706, 14.78], [8.312, 2.435, 23.268], [4.532, 9.432, 21.875], [7.058, 9.43, 21.684], [7.022, 4.187, 23.638], [1.772, 7.684, 23.635], [2.133, 2.28, 19.538], [1.808, 5.932, 21.679], [5.091, 3.516, 14.26], [8.344, 0.328, 15.716], [4.532, 5.933, 21.875], [0.396, 0.689, 22.168], [6.094, 1.84, 14.477], [2.978, 4.411, 18.638], [9.213, 5.066, 16.559], [10.062, 8.082, 18.501], [9.88, 4.152, 18.266], [9.464, 7.683, 23.688], [5.852, 2.213, 17.756], [0.399, 7.684, 22.163], [5.65, 7.682, 22.168], [3.063, 5.932, 23.264], [3.062, 2.435, 23.266], [4.212, 7.682, 23.692], [6.773, 5.954, 19.45], [3.064, 9.432, 23.266], [7.056, 2.434, 21.685], [7.019, 0.684, 23.638], [2.886, 9.318, 19.717], [4.235, 9.366, 18.255], [4.338, 1.574, 16.983], [6.748, 9.136, 17.531], [1.744, 10.45, 17.013], [8.05, 8.596, 15.123], [5.672, 6.231, 16.054], [2.983, 7.824, 14.568], [3.84, 2.89, 15.889], [2.753, 1.301, 17.694], [0.057, 6.213, 16.131], [9.82, 0.85, 18.485], [9.837, 1.252, 15.423], [0.451, 0.773, 14.25], [10.029, 5.872, 14.327], [5.31, 0.237, 12.321], [5.757, 4.152, 20.053], [9.924, 7.853, 16.456], [0.475, 1.226, 19.752], [2.369, 9.486, 15.764], [8.172, 4.412, 19.32]]}, "structure_after_r2SCAN": {"cell_angstrom": [10.5, 10.5, 29.0], "elements": "O O O Si O Si Si Si O O O O O O Si O Si Si O O O O O O Si O Si O O Si Si Si O Si O O O Si Si O O O O O O O O Si O O O Si O Si O O O O O O Si O Si O Si O Si O Si O Si O O O O O O O Hf O O O O O O Hf Hf Hf O Hf O Hf O O Hf O O O O O O O O O O Hf O O Hf O O O O Hf O Hf Hf O O O O Hf O Hf O O Hf O O O Hf Hf O O Hf Hf Hf Hf O Hf Hf O O Hf O Al O Al La Al La O O Al Al Al O O O O O O O O", "tags": "10100011111111100111100011000101010111110011101110101110000000100111000011211211212212221111122212121121122211221111222221211221111121222221222111111111111111111111", "positions_angstrom": [[8.748, 5.26, 12.315], [4.009, 0.845, 5.903], [1.398, 1.898, 12.014], [4.506, 9.771, 6.018], [3.148, 3.468, 6.37], [2.521, 4.906, 6.967], [3.139, 4.646, 9.844], [8.916, 3.005, 9.39], [5.175, 7.794, 15.832], [8.717, 8.57, 12.952], [0.625, 4.248, 12.293], [0.114, 10.103, 11.907], [2.862, 5.915, 10.774], [0.564, 6.794, 11.981], [5.34, 9.061, 16.865], [4.399, 2.02, 8.263], [7.486, 9.611, 6.209], [4.667, 2.211, 9.822], [3.992, 2.419, 12.934], [3.632, 1.264, 10.637], [7.947, 0.076, 11.436], [7.993, 0.663, 6.068], [10.472, 0.589, 6.452], [8.596, 8.468, 5.795], [6.388, 0.271, 11.047], [6.488, 4.934, 8.096], [9.773, 7.464, 6.351], [3.448, 8.718, 5.307], [9.188, 4.302, 8.48], [3.894, 0.961, 12.225], [3.411, 1.947, 6.966], [10.316, 5.58, 12.668], [0.634, 7.739, 5.461], [0.887, 3.113, 11.158], [2.069, 1.305, 7.624], [2.725, 0.014, 12.838], [2.858, 7.939, 12.285], [9.128, 9.447, 11.683], [1.97, 7.215, 11.206], [7.809, 3.511, 10.48], [2.666, 6.396, 6.259], [0.243, 10.16, 8.848], [9.3, 8.556, 10.318], [6.135, 1.69, 10.278], [4.473, 3.795, 10.243], [9.349, 5.873, 6.278], [5.9, 9.653, 10.005], [1.165, 0.497, 12.754], [1.4, 7.973, 9.887], [8.902, 1.745, 8.346], [5.265, -0.007, 16.093], [9.834, 4.478, 6.992], [6.657, 5.83, 10.744], [7.416, 4.632, 11.55], [10.094, 2.609, 10.396], [1.863, 9.152, 7.147], [10.144, 7.732, 7.928], [6.03, 9.548, 5.436], [9.42, 3.087, 6.186], [0.948, 4.583, 7.141], [9.185, 1.55, 6.746], [3.348, 5.159, 8.324], [6.28, 5.978, 9.169], [7.209, 9.273, 7.772], [2.166, 7.961, 6.032], [6.671, 4.149, 12.911], [0.027, 8.594, 9.256], [1.887, 3.643, 10.011], [1.078, 0.036, 7.508], [4.611, 9.432, 7.616], [5.838, 8.989, 8.57], [5.655, 7.423, 8.959], [0.804, 3.856, 19.85], [4.452, 5.176, 15.134], [1.95, 3.925, 23.522], [9.182, 9.613, 18.861], [6.061, 7.499, 19.98], [4.389, 0.416, 23.572], [7.202, 1.714, 15.909], [6.748, 3.767, 15.668], [1.985, 2.178, 21.565], [9.001, 2.591, 15.104], [1.949, 0.425, 23.518], [7.202, 7.419, 23.522], [0.255, 0.501, 16.852], [5.827, 3.919, 22.048], [0.579, 3.922, 22.046], [8.495, 5.668, 23.146], [1.053, 3.161, 17.044], [7.048, 2.356, 19.346], [8.828, 1.959, 18.181], [2.05, 5.692, 19.503], [1.88, 5.71, 15.711], [4.392, 3.918, 23.572], [5.826, 0.417, 22.049], [9.64, 0.421, 23.574], [6.547, 0.402, 19.85], [1.987, 9.17, 21.564], [8.436, 7.152, 19.047], [9.643, 3.92, 23.572], [0.744, 7.288, 20.014], [7.251, 6.238, 14.998], [9.958, 2.173, 21.756], [0.567, 5.817, 17.995], [6.035, 5.757, 17.633], [8.493, 9.168, 23.148], [9.963, 9.173, 21.758], [4.71, 2.168, 21.759], [7.259, 9.013, 19.391], [3.366, 7.082, 19.572], [7.237, 5.67, 21.563], [9.961, 5.67, 21.753], [3.369, 0.532, 20.054], [2.738, 4.089, 16.546], [1.492, 9.14, 18.306], [8.296, 4.54, 14.697], [8.492, 2.17, 23.149], [4.712, 9.167, 21.756], [7.238, 9.164, 21.565], [7.202, 3.922, 23.519], [1.951, 7.419, 23.516], [2.282, 2.01, 19.425], [1.988, 5.667, 21.56], [5.171, 3.365, 14.172], [8.459, 0.166, 15.6], [4.712, 5.668, 21.756], [0.576, 0.423, 22.049], [6.194, 1.691, 14.327], [3.089, 4.121, 18.507], [9.322, 4.874, 16.474], [10.204, 7.85, 18.422], [10.003, 3.922, 18.155], [9.643, 7.418, 23.568], [5.961, 1.971, 17.644], [0.579, 7.419, 22.044], [5.83, 7.417, 22.049], [3.243, 5.667, 23.144], [3.242, 2.169, 23.147], [4.392, 7.417, 23.572], [6.902, 5.709, 19.33], [3.243, 9.166, 23.146], [7.235, 2.168, 21.566], [7.199, 0.418, 23.519], [3.035, 9.054, 19.596], [4.388, 9.161, 18.148], [4.443, 1.339, 16.863], [6.877, 8.934, 17.398], [1.844, 10.211, 16.9], [8.212, 8.398, 15.084], [5.778, 6.03, 15.965], [3.092, 7.576, 14.484], [3.956, 2.67, 15.798], [2.861, 1.06, 17.577], [0.172, 6.001, 16.06], [9.945, 0.607, 18.409], [9.948, 1.109, 15.379], [0.59, 0.703, 14.216], [10.115, 5.774, 14.275], [5.335, 0.171, 12.286], [5.902, 3.893, 19.941], [10.087, 7.65, 16.393], [0.625, 0.959, 19.657], [2.478, 9.247, 15.664], [8.297, 4.175, 19.19]]}, "run_times": ["melt and quench of 2 cells with the learned potential PET-MAD, 64 runs (164 atoms): 3,128 to 5,920 s each on 4 vCPUs (AMD EPYC).", "r²SCAN relaxation, 128 runs (164 atoms): 128 to 1,549 s each on 16 vCPUs (AMD EPYC, Intel Xeon).", "HSE06 single point, 4 runs (164 atoms): 584 to 747 s each on 16 vCPUs (Intel Xeon)."]}